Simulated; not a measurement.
{"formula": "RbCrP2O7", "space_group": "P2_1/c", "property": "magnetic ground state among collinear orders", "method": {"name": "r²SCAN+U (U = 1 eV on Cr)", "program": "dft", "known_error": "On oxides and halides with a U in our tests, it told rightly whether a magnet has a net moment or is an antiferromagnet in 158 of 184, missed measured ordered moments by 0.3 μB on average, and gave an order to 10 of 11 that really have none. Its competing phases and elements may have used one too. Put on one zero, their energies agreed within 0.13 meV per atom in nine of ten, but about one magnetic run in fifty ended in another state."}, "notes": ["The moments are spins alone, and a site's is that within a sphere whose radius is about 0.4 of its atom's shortest bond.", "In our tests on oxides, the gap in r²SCAN with a U missed measured ones by 0.5 eV on average, and was about as often too wide as too narrow."], "caution": "Some of these results are doubtful; see the notes after them.", "structure": {"cell": {"a": 7.485, "b": 9.921, "c": 8.255, "beta": 106}, "sites": [["Rb", "4e", 0.185, 0.1864, 0.0506], ["Cr", "4e", 0.2373, 0.6005, 0.2608], ["P", "4e", 0.1309, 0.5964, 0.8327], ["P", "4e", 0.4339, 0.6328, 0.6887], ["O", "4e", 0.009, 0.5014, 0.2747], ["O", "4e", 0.0866, 0.7372, 0.758], ["O", "4e", 0.1454, 0.5898, 0.0166], ["O", "4e", 0.3189, 0.6037, 0.5111], ["O", "4e", 0.3299, 0.5537, 0.8089], ["O", "4e", 0.3706, 0.0757, 0.7663], ["O", "4e", 0.4439, 0.7188, 0.2402]], "relaxed_in": "r²SCAN+U (U = 1 eV on Cr)", "starting_structure": "a measured one from the Crystallography Open Database"}, "values": {"magnetic_order": "antiferromagnetic", "kind_of_order_is_decided_in_this_method": true, "net_moment_μB_per_formula_unit": 0.0, "site_moments_μB": {"Cr": [2.41, -2.41]}, "list_of_orders": [{"order": "spins opposed in all of the Cr–Cr pairs at 5.08 Å, none at 5.15 Å and all at 5.17 Å", "energy_meV_per_magnetic_atom": -2.0}, {"order": "the ground state's order (spins opposed in all of the Cr–Cr pairs at 5.08 Å, all at 5.15 Å and all at 5.17 Å)", "energy_meV_per_magnetic_atom": -1.5}, {"order": "spins opposed in none of the Cr–Cr pairs at 5.08 Å, all at 5.15 Å and none at 5.17 Å", "energy_meV_per_magnetic_atom": -1.2}, {"order": "spins opposed in all of the Cr–Cr pairs at 5.08 Å, none at 5.15 Å and none at 5.17 Å", "energy_meV_per_magnetic_atom": -1.0}, {"order": "parallel spins", "energy_meV_per_magnetic_atom": 0}]}, "ground_state": {"method": "r²SCAN+U", "program": "dft", "energy_above_hull_meV_per_atom": 0}, "notes_on_the_results": {"notes": ["By their coarse meshes of k-points, the list's energies can be several meV off.", "Spins are opposed in all of the Cr–Cr pairs at 5.08 Å and in all at 5.15 Å. The spins form alternating (001) layers, 4.0 Å apart.", "No state is clearly lower than this one, of those found from 14 collinear starts. The list's distances and energies, per Cr, are from rougher runs with fewer k-points, on the structure relaxed from parallel spins. With the full k-points, and relaxed only where that promised a gain, this state lies 1.5 meV per Cr below parallel spins. Relaxing this order promised next to no gain, so its structure is the one to which the parallel start relaxed. The list leaves out further states, from −0.8 up."]}}